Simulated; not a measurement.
{"formula": "NH4CuPO4·H2O", "space_group": "Pmn2_1", "property": "electric field gradients and quadrupole couplings", "method": {"name": "r²SCAN+U+rVV10 (U = 3 eV on Cu)", "program": "dft", "known_error": "In our tests on 74 crystals, none a known magnet or with a U, 83 quadrupole couplings lay typically 10% from the measured ones, but small ones can be far off, and in four salts with nearly degenerate d orbitals Fe's Mössbauer splittings were mostly 1.6 to 3 times too large."}, "notes": ["The gradients are for atoms at rest. Vzz is the tensor's principal value of largest size. A coupling is the size of eQVzz/h, for the isotope's tabulated quadrupole moment Q (Stone, IAEA, INDC(NDS)-0833, 2021). A site's number counts its element's sites in the structure's order.", "The gradients are those of the magnetic state, whose order, uneven filling of the orbitals or slight distortion can give a site a gradient or an asymmetry that the structure's symmetry forbids. Where it makes a site's atoms differ, the largest is given. An NQR line leaves out the hyperfine field of that order, which would split it.", "Our tests had no ²H, and no ¹⁴N in a molecule. Where water or a CH₃, NH₃ or NH₄ group turns, a measured coupling is an average, and can be far smaller.", "The remaining notes are on the crystal's structure and ground state.", "A real form can lie above another if it is made at high pressure or temperature. DFT can also misrank two forms, as r²SCAN puts rutile above anatase, and hcp Co above bcc.", "In our tests on ten oxides and oxychlorides of divalent Cu, the gap in r²SCAN with a U missed measured ones by 0.4 eV on average, and was from 1.0 too narrow to 0.4 too wide.", "r²SCAN+U+rVV10 can choose the wrong magnetic order, or give one to a crystal that really has none."], "caution": "Some of these results are doubtful; see the notes after them.", "values": {"sites": {"N": {"Vzz_1e21_V_per_m2": 1.07, "asymmetry": 0.99, "isotope": "14N", "quadrupole_coupling_size_MHz": 0.531, "highest_NQR_line_MHz": 0.529}, "H1": {"Vzz_1e21_V_per_m2": 2.18, "asymmetry": 0.03, "isotope": "2H", "quadrupole_coupling_size_MHz": 0.151, "highest_NQR_line_MHz": 0.114}, "H2": {"Vzz_1e21_V_per_m2": 2.33, "asymmetry": 0.04, "isotope": "2H", "quadrupole_coupling_size_MHz": 0.161, "highest_NQR_line_MHz": 0.122}, "H3": {"Vzz_1e21_V_per_m2": 3.44, "asymmetry": 0.08, "isotope": "2H", "quadrupole_coupling_size_MHz": 0.238, "highest_NQR_line_MHz": 0.183}, "H4": {"Vzz_1e21_V_per_m2": 3.03, "asymmetry": 0.01, "isotope": "2H", "quadrupole_coupling_size_MHz": 0.209, "highest_NQR_line_MHz": 0.158}, "Cu": {"Vzz_1e21_V_per_m2": 27.6, "asymmetry": 0.06, "Vzz_axis": "towards a neighbouring O", "isotope": "63Cu", "quadrupole_coupling_size_MHz": 147, "highest_NQR_line_MHz": 73.5}, "P": {"Vzz_1e21_V_per_m2": -0.68, "asymmetry": 0.01}, "O1": {"Vzz_1e21_V_per_m2": -12.2, "asymmetry": 0.73, "isotope": "17O", "quadrupole_coupling_size_MHz": 7.53, "highest_NQR_line_MHz": 2.08}, "O2": {"Vzz_1e21_V_per_m2": 9.6, "asymmetry": 0.37, "isotope": "17O", "quadrupole_coupling_size_MHz": 5.94, "highest_NQR_line_MHz": 1.74}, "O3": {"Vzz_1e21_V_per_m2": 7.69, "asymmetry": 0.07, "isotope": "17O", "quadrupole_coupling_size_MHz": 4.76, "highest_NQR_line_MHz": 1.43}, "O4": {"Vzz_1e21_V_per_m2": 8.17, "asymmetry": 0.38, "isotope": "17O", "quadrupole_coupling_size_MHz": 5.06, "highest_NQR_line_MHz": 1.48}}}, "structure": {"cell": {"a": 5.685, "b": 8.668, "c": 4.694}, "sites": [["N", "2a", 0, 0.033, 0], ["H", "2a", 0, 0.9646, 0.1843], ["H", "2a", 0, 0.9636, 0.8182], ["H", "4b", 0.1372, 0.3242, 0.4753], ["H", "4b", 0.1487, 0.1002, 0.9981], ["Cu", "2a", 0, 0.4742, 0.9054], ["P", "2a", 0, 0.6932, 0.4606], ["O", "2a", 0, 0.311, 0.6], ["O", "2a", 0, 0.656, 0.1412], ["O", "2a", 0, 0.8699, 0.4938], ["O", "4b", 0.2192, 0.6242, 0.6108]], "relaxed_in": "r²SCAN+U+rVV10 (U = 3 eV on Cu)", "starting_structure": "a measured one from the Crystallography Open Database"}, "ground_state": {"method": "r²SCAN+U+rVV10", "program": "dft", "energy_above_hull_meV_per_atom": 16, "magnetic_order": "ferromagnetic", "kind_of_order_is_decided_in_this_method": false}, "notes_on_the_results": {"notes": ["Among the atoms of Cu, Vzz lies along 2 different directions.", "By Löwdin's projections, Cu's d orbitals hold 9.20 electrons, and dxy + dx²−y² − (dxz + dyz)/2 − dz² is +0.75, with z along the axis of Vzz. These counts move charge from anions to cations, so they compare only between sites with like neighbours, and to about 0.03 electron. A positive imbalance makes Vzz more positive, but uneven p orbitals, which aren't counted, often outweigh it.", "Where the asymmetry is near 1, Vzz's sign and axis say little.", "The remaining notes are on the crystal's structure and ground state.", "The crystal lies 16 meV per atom above another structure of this formula, one from the Materials Project in space group P2_1/c.", "The lowest calculated mixture of competing phases rests on the fitted energy of Cu, with which that metal's compounds are usually off by 0.1 eV for each of its atoms, and seldom by over 0.3. Alloys and other metal-rich compounds of Cu are left out in r²SCAN+U+rVV10, and one of them might lower the mixture.", "The magnetic order is undecided, since the lowest states are too close to rank with confidence.", "The electrons with a U may settle in several states, and this is the lowest that a search found in this cell."]}, "run_times": {"this_property": ["r²SCAN+U+rVV10 single point with electric field gradients (28 atoms, 200 k-points, spin-polarised): 46 s on 16 vCPUs (AMD EPYC).", "r²SCAN+U+rVV10 single point (28 atoms, 200 k-points, spin-polarised): 52 s on 16 vCPUs (AMD EPYC).", "Together these used 26 vCPU-minutes."]}}